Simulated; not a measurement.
{"material": "amorphous Zn₅₆Sn₃₄W₁₀ oxide", "family": "amorphous oxide semiconductors", "design": {"base": "Zn", "second": "Sn", "second_percent": 34, "third": "W", "third_percent": 10, "fourth": null, "fourth_percent": 0}, "nominal_atomic_percent": {"O": 60.63, "Sn": 13.39, "W": 3.94, "Zn": 22.05}, "method": "One cell of this glass, which learned potentials quenched from the melt and DFT then relaxed. One cell's values scatter about the glass's. Springs kept the hot anions from pairing. So fast a quench leaves more disorder than a real glass has, and the composition may really crystallise or unmix. VASP then calculated the cells in r²SCAN+rVV10 at one k-point, without spin. A cell counts as relaxed if no force is over 0.15 eV/Å. A learned potential proposes how the ions follow a strain or a field, and directions in which it slides are pinned. That can leave one cell's modulus a fifth too high. The moduli are Voigt's averages, an upper bound. Neighbours are counted within 1.32 times the cation's usual distance to its three nearest anions, and their means are over the cations. The mean bond length averages each kind of bond's median. The formation energy is from the elements' crystals and molecules, whose runs had their own cutoff and k-meshes, with no correction. The electrons' responses are plain r²SCAN's. The spectrum is of independent electrons on a finer mesh, with the empty bands raised by HSE06's shift. Tauc's line is fitted where α is 30,000 to 200,000 per cm, and no gap is given where it ends well below the cells' lowest transitions. The index is at 633 nm, from ε∞ in a finite field, with that spectrum's dispersion.", "check_against_measurements": {"summary": "Against measurements on dense films and bulk glasses of oxides and oxynitrides, this method's mean error, and its root-mean-square error in a change, were: density 1% low and 5% (45 cases); Young's modulus 18% low and 21% (29 cases); index 1% high and 3% (34 cases); dielectric constant κ 3% low and 37% (76 cases); Tauc gap 13% low and 23% (31 cases, and 1 with no value). Over amorphous materials of all sorts, they were 1% high and 2% for 50 bond lengths, and 1% high and 13% for 53 coordination numbers. No formation energy or thermal conductivity was compared.", "properties": {"density": {"bar": "met", "least_change_taken_as_resolved": "12%"}, "Young's modulus": {"bar": "missed, with an error in a change of 21% (23% among films), against a bar of 11% and 64% for predicting no change", "least_change_taken_as_resolved": "26%"}, "refractive index": {"bar": "missed, with an error in a change of 4.1% among films, against a bar of 3.5% and 19% for predicting no change", "least_change_taken_as_resolved": "7%"}, "dielectric constant κ": {"bar": "missed, with an error in a change of 37% (45% among films), against a bar of 15% and 90% for predicting no change", "least_change_taken_as_resolved": "57%"}, "mean bond length": {"bar": "missed, with an error in a change of 2.7% among films, against a bar of 2% and 22% for predicting no change", "least_change_taken_as_resolved": "4%"}, "mean coordination number": {"bar": "missed, with an error in a change of 13% (15% among films), against a bar of 10% and 69% for predicting no change", "least_change_taken_as_resolved": "17%"}}}, "atoms_in_the_cell": {"O": 62, "Sn": 14, "W": 4, "Zn": 22}, "density_g_per_cm3": 6.435, "youngs_modulus_gpa": 110.534, "mean_coordination": 5.175, "mean_bond_length_angstrom": 2.015, "formation_energy_ev_per_atom": -1.765, "bulk_modulus_gpa": 101.924, "shear_modulus_gpa": 41.892, "failures": [], "structure_from_the_learned_potential": {"cubic_cell_side_angstrom": 10.784, "positions_angstrom": {"O": [[1.292, 8.866, 0.989], [1.595, 3.827, 10.541], [7.149, 0.857, 2.77], [6.992, 0.835, 5.646], [3.108, 10.74, 8.0], [4.374, 0.469, 5.351], [9.638, 2.473, 3.682], [5.514, 6.393, 3.566], [6.507, 9.189, 7.653], [7.629, 0.779, 0.134], [5.263, 9.853, 10.142], [4.223, 10.436, 2.462], [0.473, 5.799, 2.247], [1.207, 2.084, 7.249], [2.917, 4.846, 4.444], [8.558, 5.263, 3.73], [4.338, 2.402, 3.544], [4.49, 5.932, 6.857], [6.539, 3.257, 6.828], [7.296, 6.674, 6.004], [5.687, 1.092, 8.651], [2.444, 7.596, 8.651], [3.681, 8.142, 1.31], [7.131, 5.889, 8.579], [1.152, 10.311, 6.019], [8.782, 5.585, 10.525], [3.829, 2.751, 6.407], [6.08, 6.565, 0.869], [3.359, 5.848, 10.547], [9.624, 9.394, 0.45], [1.956, 4.626, 7.86], [8.954, 7.167, 2.143], [10.389, 3.702, 9.043], [9.36, 10.127, 3.624], [0.287, 6.727, 10.37], [5.144, 4.305, 9.697], [6.573, 8.807, 4.573], [0.177, 4.956, 4.811], [10.31, 7.72, 4.471], [4.253, 8.626, 5.997], [3.066, 2.458, 9.184], [9.711, 1.298, 6.097], [3.927, 4.48, 2.043], [0.26, 9.481, 8.797], [6.628, 3.526, 4.29], [1.391, 0.16, 2.793], [9.703, 3.368, 0.992], [9.055, 3.934, 6.637], [6.943, 9.083, 1.798], [7.935, 8.422, 9.644], [2.27, 8.653, 3.627], [8.66, 0.697, 8.514], [4.559, 2.012, 0.453], [9.683, 6.659, 7.846], [7.809, 3.357, 9.441], [6.831, 3.797, 1.443], [9.085, 9.115, 6.673], [1.761, 2.241, 4.724], [0.273, 1.375, 9.543], [10.108, 0.831, 1.086], [2.522, 0.068, 0.21], [1.725, 3.096, 2.173]], "Sn": [[6.824, 5.045, 10.564], [9.244, 2.073, 10.296], [5.387, 7.139, 5.445], [3.578, 3.791, 0.158], [7.006, 10.396, 9.233], [10.291, 10.618, 7.313], [8.499, 10.421, 1.761], [0.578, 10.404, 10.61], [5.521, 2.216, 5.374], [7.903, 7.705, 7.715], [8.903, 4.877, 8.395], [3.988, 0.633, 9.747], [9.293, 7.48, 0.198], [2.658, 0.99, 6.271]], "W": [[1.375, 3.16, 8.72], [10.21, 6.089, 3.657], [2.615, 9.663, 2.224], [2.772, 3.275, 3.602]], "Zn": [[5.496, 8.469, 0.581], [0.104, 4.857, 0.535], [10.462, 3.081, 5.405], [5.843, 2.983, 8.54], [5.688, 4.462, 2.956], [3.783, 6.097, 8.662], [8.525, 1.023, 4.415], [0.236, 1.853, 2.453], [8.503, 3.592, 2.559], [8.529, 8.765, 4.827], [3.145, 8.883, 7.487], [3.257, 4.584, 6.34], [6.214, 1.84, 1.362], [0.525, 7.464, 8.479], [0.51, 9.614, 4.249], [5.746, 10.041, 6.088], [8.088, 2.02, 7.019], [4.151, 6.375, 1.763], [5.904, 10.093, 3.252], [7.569, 4.692, 5.571], [2.156, 7.391, 10.752], [7.085, 7.209, 2.61]]}}, "structure_relaxed_by_dft": {"cubic_cell_side_angstrom": 10.76, "positions_angstrom": {"O": [[1.281, 8.839, 1.012], [1.587, 3.82, 10.511], [7.131, 0.861, 2.773], [6.984, 0.823, 5.648], [3.098, 10.729, 7.966], [4.369, 0.459, 5.321], [9.616, 2.467, 3.691], [5.494, 6.366, 3.561], [6.484, 9.16, 7.643], [7.598, 0.784, 0.139], [5.255, 9.846, 10.136], [4.225, 10.431, 2.445], [0.506, 5.801, 2.24], [1.199, 2.082, 7.217], [2.918, 4.862, 4.43], [8.545, 5.254, 3.728], [4.332, 2.393, 3.529], [4.508, 5.924, 6.858], [6.519, 3.266, 6.788], [7.291, 6.661, 5.985], [5.668, 1.088, 8.61], [2.443, 7.577, 8.627], [3.674, 8.138, 1.313], [7.1, 5.883, 8.554], [1.174, 10.267, 6.012], [8.752, 5.572, 10.499], [3.819, 2.755, 6.354], [6.065, 6.545, 0.876], [3.354, 5.846, 10.55], [9.601, 9.372, 0.453], [1.933, 4.645, 7.834], [8.953, 7.144, 2.162], [10.354, 3.697, 9.038], [9.342, 10.095, 3.611], [0.283, 6.704, 10.347], [5.116, 4.299, 9.665], [6.555, 8.78, 4.57], [0.191, 4.944, 4.808], [10.307, 7.707, 4.47], [4.215, 8.601, 5.963], [3.048, 2.454, 9.141], [9.706, 1.273, 6.09], [3.916, 4.46, 2.051], [0.274, 9.444, 8.789], [6.656, 3.488, 4.243], [1.396, 0.184, 2.773], [9.668, 3.361, 1.009], [9.046, 3.903, 6.619], [6.937, 9.051, 1.802], [7.924, 8.4, 9.625], [2.29, 8.646, 3.65], [8.634, 0.692, 8.498], [4.525, 2.004, 0.446], [9.664, 6.627, 7.814], [7.779, 3.346, 9.412], [6.799, 3.783, 1.419], [9.072, 9.088, 6.667], [1.743, 2.235, 4.698], [0.268, 1.366, 9.513], [10.082, 0.834, 1.086], [2.52, 0.049, 0.199], [1.717, 3.111, 2.157]], "Sn": [[6.798, 5.035, 10.532], [9.22, 2.076, 10.279], [5.376, 7.128, 5.437], [3.559, 3.791, 0.163], [6.99, 10.373, 9.214], [10.281, 10.585, 7.317], [8.475, 10.4, 1.76], [0.575, 10.378, 10.6], [5.522, 2.204, 5.34], [7.889, 7.685, 7.699], [8.871, 4.858, 8.365], [3.973, 0.634, 9.711], [9.277, 7.457, 0.213], [2.653, 0.996, 6.233]], "W": [[1.363, 3.164, 8.688], [10.202, 6.082, 3.646], [2.613, 9.65, 2.229], [2.772, 3.285, 3.587]], "Zn": [[5.489, 8.442, 0.58], [0.099, 4.846, 0.542], [10.48, 3.061, 5.402], [5.822, 2.982, 8.501], [5.685, 4.449, 2.944], [3.794, 6.088, 8.66], [8.521, 1.012, 4.419], [0.223, 1.878, 2.444], [8.446, 3.566, 2.583], [8.51, 8.737, 4.821], [3.06, 8.875, 7.418], [3.252, 4.598, 6.335], [6.177, 1.828, 1.362], [0.533, 7.41, 8.45], [0.509, 9.589, 4.244], [5.713, 10.018, 6.095], [8.075, 2.015, 7.001], [4.127, 6.37, 1.799], [5.888, 10.071, 3.26], [7.57, 4.68, 5.54], [2.151, 7.385, 10.732], [7.074, 7.179, 2.614]]}}, "run_times": ["melt and quench on the learned potential PET-MAD-S 1.6 (with VASP's single points, to correct its pressure), 6 runs (99 to 102 atoms): 3,323 to 7,073 s each on 16 vCPUs (AMD EPYC, Intel Xeon).", "r²SCAN+rVV10 relaxation in VASP, 6 runs (99 to 102 atoms): 810 to 2,475 s each on 16 vCPUs (AMD EPYC, Intel Xeon).", "r²SCAN response to a field in VASP, 4 runs (99 to 102 atoms): 1,417 to 3,541 s each on 16 vCPUs (AMD EPYC, Intel Xeon).", "r²SCAN+rVV10 force constants in VASP, 4 runs (99 to 102 atoms): 1,285 to 2,322 s each on 16 vCPUs (AMD EPYC).", "r²SCAN+rVV10 elastic constants in VASP, 6 runs (99 to 102 atoms): 2,754 to 4,553 s each on 16 vCPUs (AMD EPYC, Intel Xeon).", "HSE06 levels in VASP, 4 runs (99 to 102 atoms): 235 to 335 s each on 16 vCPUs (AMD EPYC, Intel Xeon).", "r²SCAN optical spectrum in VASP, 4 runs (99 to 102 atoms): 1,145 to 3,248 s each on 16 vCPUs (AMD EPYC, Intel Xeon)."]}